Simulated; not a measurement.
{"material": "amorphous Zr₀.₈Hf₀.₂O₂ on Ga₂AsSb", "family": "amorphous insulators on silicon, germanium and other cubic channels", "design": {"channel": "Ga2AsSb", "host": "Zr", "guest": "Hf", "share": 0.2, "nitrogen": 0}, "what": "one cell of amorphous Zr₀.₈Hf₀.₂O₂", "formula": "Hf7Zr28O70", "method": "Quenched from the melt with the learned potential PET-MAD, which also gave the vibrations, and relaxed with its cell in r²SCAN (our DFT code). The gap with vibrations is from one snapshot, so its difference from the gap at rest is noisy. A gap is at Γ. It passes over one filled level for every 20 anions, and up to as many empty ones that are spread over fewer than ten atoms. The optical permittivity is from r²SCAN in VASP.", "check_against_measurements": {"summary": "This method failed its check, against internal photoemission from one group on 12 channels and photoemission from seven groups on silicon. Between channels, a change in the insulator's conduction edge over the channel's valence edge was 0.68 eV off (root mean square), where 0.5 was allowed and predicting no change gives 0.70. A change of insulator was 0.69 eV off for electrons, against 0.64, and 0.87 for holes, against 0.92. Without silica, both were about twice as far off as predicting no change. Against internal photoemission, the conduction edges of insulators other than silica lay 0.5 eV too low on silicon, on average, and 0.5 eV too high on germanium. Barriers for holes were 0.7 eV too high on average, and Al₂O₃'s and HfO₂'s on silicon 0.9 to 2.3 eV too high. Nine of the alloy channels weren't compared, SiGe among them. The channel's gap, which the barrier for electrons subtracts, is unchecked, as are the density, the permittivity and the bonds.", "properties": {}}, "caveats": ["By our own rule, a cell is partly crystallised if its cations' strongest Bragg peak is over half a perfect crystal's. Glassy ones have 0.15 to 0.4 of it, and some lie between.", "The hybrid's gaps of these glasses can miss those of real films by about 2 eV either way. Silica's is 9.9 eV against a measured 8.9 (Afanas'ev and Stesmans, 2000)."], "quench_ps": 13.8, "partly_crystallised": false, "density_g_cm3": 5.872, "optical_permittivity_zz": 4.353, "gap_ev": {"r2scan": 4.401, "hse06": 5.493, "dielectric_dependent_pbe0": 6.066, "dielectric_dependent_pbe0_with_vibrations": 5.682}, "cations": {"Hf": {"anions_around": 6.0, "median_bond_angstrom": 2.088}, "Zr": {"anions_around": 6.25, "median_bond_angstrom": 2.119}}, "largest_force_left_ev_angstrom": 0.047, "structure_from_learned_potential": {"lattice_angstrom": [[11.176, 0.0, 0.0], [0.0, 11.176, 0.0], [0.0, 0.0, 11.176]], "sites_fractional": [["O", 0.6067, 0.2891, 0.6903], ["Zr", 0.4534, 0.8566, 0.9987], ["Zr", 0.6961, 0.1109, 0.7175], ["O", 0.6498, 0.6613, 0.6984], ["Hf", 0.1415, 0.2933, 0.0031], ["O", 0.121, 0.5664, 0.1986], ["O", 0.0634, 0.9779, 0.8114], ["Hf", 0.4389, 0.9787, 0.684], ["O", 0.4015, 0.6798, 0.9595], ["O", 0.0318, 0.4386, 0.9768], ["Zr", 0.8393, 0.0409, 0.4253], ["O", 0.8373, 0.3232, 0.1588], ["O", 0.7995, 0.804, 0.1774], ["Zr", 0.0198, 0.1576, 0.2279], ["O", 0.3204, 0.6093, 0.6892], ["O", 0.7221, 0.3825, 0.4493], ["O", 0.7408, 0.145, 0.0265], ["O", 0.8959, 0.0141, 0.2436], ["O", 0.6165, 0.9264, 0.6522], ["Zr", 0.9355, 0.3767, 0.7863], ["O", 0.5836, 0.7993, 0.8801], ["O", 0.8289, 0.4399, 0.6482], ["Zr", 0.7235, 0.2783, 0.3122], ["O", 0.9933, 0.5505, 0.7767], ["O", 0.7856, 0.9863, 0.8204], ["O", 0.8286, 0.5267, 0.2882], ["O", 0.4496, 0.1184, 0.2191], ["Zr", 0.8633, 0.4942, 0.4718], ["O", 0.1058, 0.7758, 0.6131], ["O", 0.2824, 0.3114, 0.8803], ["O", 0.3635, 0.8586, 0.8087], ["Zr", 0.9848, 0.855, 0.1672], ["Zr", 0.4929, 0.5398, 0.0293], ["Zr", 0.7489, 0.8099, 0.8001], ["O", 0.5491, 0.6733, 0.161], ["O", 0.1471, 0.1714, 0.5676], ["O", 0.316, 0.6949, 0.3688], ["O", 0.7905, 0.6537, 0.4863], ["Zr", 0.1783, 0.0253, 0.4672], ["O", 0.322, 0.3224, 0.6008], ["Zr", 0.4625, 0.769, 0.2888], ["O", 0.5391, 0.2499, 0.3839], ["O", 0.0926, 0.3199, 0.1764], ["O", 0.5298, 0.2963, 0.973], ["O", 0.8631, 0.7224, 0.8938], ["O", 0.6868, 0.0868, 0.2996], ["Zr", 0.0116, 0.6416, 0.942], ["Hf", 0.7019, 0.3231, 0.0257], ["O", 0.8331, 0.8131, 0.6449], ["O", 0.1199, 0.9921, 0.2084], ["Zr", 0.4201, 0.3046, 0.2167], ["Zr", 0.9376, 0.0728, 0.8932], ["O", 0.5482, 0.6592, 0.4147], ["O", 0.5847, 0.9194, 0.1023], ["Zr", 0.7443, 0.6346, 0.1702], ["Zr", 0.9743, 0.4581, 0.1839], ["O", 0.786, 0.8715, 0.4307], ["Zr", 0.7421, 0.9962, 0.1279], ["O", 0.2675, 0.9486, 0.6065], ["O", 0.029, 0.7657, 0.3326], ["Zr", 0.1328, 0.5889, 0.6659], ["Zr", 0.4082, 0.1762, 0.9197], ["O", 0.0754, 0.7772, 0.0439], ["O", 0.8475, 0.1988, 0.7787], ["O", 0.1503, 0.7018, 0.8253], ["Zr", 0.9417, 0.7821, 0.5093], ["Zr", 0.6516, 0.7778, 0.5281], ["O", 0.5286, 0.5208, 0.8436], ["O", 0.0618, 0.2412, 0.836], ["Hf", 0.2084, 0.2474, 0.722], ["O", 0.3621, 0.0146, 0.9985], ["O", 0.3296, 0.3522, 0.3642], ["Zr", 0.6593, 0.4659, 0.7233], ["Hf", 0.5108, 0.0625, 0.3793], ["O", 0.9013, 0.5975, 0.088], ["Hf", 0.3998, 0.6094, 0.5195], ["Zr", 0.1403, 0.6212, 0.3584], ["Zr", 0.296, 0.0249, 0.1751], ["O", 0.4616, 0.7644, 0.6017], ["O", 0.2915, 0.2103, 0.0917], ["O", 0.0325, 0.1511, 0.0387], ["O", 0.0337, 0.4336, 0.3798], ["Zr", 0.4684, 0.6851, 0.7789], ["O", 0.5547, 0.8874, 0.3903], ["O", 0.0049, 0.9686, 0.478], ["Zr", 0.4919, 0.3035, 0.5496], ["O", 0.2299, 0.5271, 0.4969], ["O", 0.7328, 0.1167, 0.5441], ["O", 0.6724, 0.5145, 0.0521], ["O", 0.5345, 0.0798, 0.8115], ["Hf", 0.1812, 0.8633, 0.7528], ["O", 0.355, 0.85, 0.1596], ["O", 0.4652, 0.1074, 0.5514], ["O", 0.0985, 0.3919, 0.6489], ["O", 0.8937, 0.954, 0.0267], ["O", 0.8984, 0.2099, 0.3602], ["O", 0.3783, 0.4506, 0.1236], ["O", 0.3191, 0.1117, 0.7652], ["Zr", 0.1778, 0.3351, 0.4605], ["O", 0.6027, 0.3366, 0.1872], ["O", 0.0136, 0.6087, 0.5154], ["O", 0.7687, 0.4033, 0.8688], ["O", 0.5174, 0.4824, 0.5833], ["O", 0.3307, 0.9905, 0.3616], ["O", 0.1581, 0.1745, 0.3488]]}, "structure_after_r2scan": {"lattice_angstrom": [[10.836, -0.055, 0.115], [-0.055, 11.205, 0.144], [0.115, 0.144, 11.471]], "sites_fractional": [["O", 0.6102, 0.2852, 0.6933], ["Zr", 0.4513, 0.8555, 0.9947], ["Zr", 0.7002, 0.1045, 0.717], ["O", 0.6424, 0.657, 0.7025], ["Hf", 0.1504, 0.3042, 0.0024], ["O", 0.1328, 0.5706, 0.2124], ["O", 0.0639, 0.985, 0.8174], ["Hf", 0.4374, 0.9832, 0.6832], ["O", 0.392, 0.6818, 0.9634], ["O", 0.0585, 0.4595, 0.0069], ["Zr", 0.8366, 0.0469, 0.4208], ["O", 0.8469, 0.3196, 0.151], ["O", 0.7933, 0.8029, 0.1853], ["Zr", 0.0207, 0.1602, 0.2221], ["O", 0.3141, 0.6003, 0.6943], ["O", 0.7051, 0.3724, 0.4576], ["O", 0.7605, 0.1453, 0.0172], ["O", 0.8957, 0.0122, 0.2451], ["O", 0.6164, 0.9233, 0.6547], ["Zr", 0.9324, 0.3678, 0.7604], ["O", 0.5824, 0.7913, 0.8803], ["O", 0.8198, 0.4491, 0.6409], ["Zr", 0.7222, 0.2913, 0.306], ["O", 0.0033, 0.5313, 0.7939], ["O", 0.7927, 0.9802, 0.818], ["O", 0.8091, 0.4974, 0.2869], ["O", 0.4511, 0.1183, 0.2167], ["Zr", 0.8524, 0.4963, 0.4674], ["O", 0.0997, 0.7773, 0.6157], ["O", 0.2931, 0.3127, 0.8737], ["O", 0.3599, 0.8583, 0.8064], ["Zr", 0.9861, 0.8505, 0.1673], ["Zr", 0.4909, 0.546, 0.0312], ["Zr", 0.7517, 0.8051, 0.8009], ["O", 0.5451, 0.6679, 0.1667], ["O", 0.1492, 0.1748, 0.5718], ["O", 0.3134, 0.7005, 0.3801], ["O", 0.785, 0.6571, 0.468], ["Zr", 0.1784, 0.0326, 0.472], ["O", 0.3319, 0.3219, 0.5889], ["Zr", 0.4623, 0.7678, 0.2943], ["O", 0.5305, 0.2523, 0.3746], ["O", 0.1053, 0.3193, 0.1785], ["O", 0.5447, 0.2806, 0.9631], ["O", 0.8625, 0.7127, 0.8952], ["O", 0.6851, 0.0938, 0.298], ["Zr", 0.0177, 0.6396, 0.9497], ["Hf", 0.7112, 0.3239, 0.0223], ["O", 0.8279, 0.7942, 0.6433], ["O", 0.1195, 0.995, 0.1986], ["Zr", 0.4125, 0.3018, 0.2125], ["Zr", 0.9369, 0.0795, 0.902], ["O", 0.5465, 0.6578, 0.4182], ["O", 0.589, 0.9228, 0.087], ["Zr", 0.7416, 0.6295, 0.176], ["Zr", 0.9876, 0.4583, 0.1889], ["O", 0.7818, 0.8787, 0.4415], ["Zr", 0.7442, 0.9997, 0.1283], ["O", 0.2657, 0.951, 0.6091], ["O", 0.0261, 0.7656, 0.3343], ["Zr", 0.1241, 0.5922, 0.6688], ["Zr", 0.4115, 0.1734, 0.9154], ["O", 0.0811, 0.7771, 0.0454], ["O", 0.8517, 0.195, 0.7738], ["O", 0.1432, 0.7058, 0.8224], ["Zr", 0.9402, 0.7852, 0.506], ["Zr", 0.6481, 0.7771, 0.5327], ["O", 0.5187, 0.5207, 0.852], ["O", 0.0662, 0.2578, 0.8402], ["Hf", 0.2164, 0.2555, 0.7187], ["O", 0.3579, 0.0108, 0.9945], ["O", 0.3175, 0.3642, 0.3489], ["Zr", 0.6502, 0.4654, 0.7335], ["Hf", 0.5067, 0.0638, 0.3774], ["O", 0.9101, 0.6072, 0.1068], ["Hf", 0.3989, 0.605, 0.5263], ["Zr", 0.1395, 0.6221, 0.3669], ["Zr", 0.2998, 0.0217, 0.1695], ["O", 0.4564, 0.7584, 0.604], ["O", 0.2964, 0.2066, 0.0843], ["O", 0.0349, 0.1612, 0.0381], ["O", 0.0284, 0.4385, 0.3819], ["Zr", 0.4594, 0.6848, 0.7814], ["O", 0.5504, 0.8885, 0.3915], ["O", 0.0036, 0.9707, 0.4777], ["Zr", 0.5158, 0.3039, 0.5439], ["O", 0.2271, 0.5265, 0.503], ["O", 0.7385, 0.1183, 0.5469], ["O", 0.6776, 0.518, 0.0504], ["O", 0.5364, 0.072, 0.8109], ["Hf", 0.1739, 0.8674, 0.7517], ["O", 0.3615, 0.85, 0.1623], ["O", 0.4724, 0.1075, 0.5482], ["O", 0.0901, 0.3879, 0.6395], ["O", 0.897, 0.9521, 0.0308], ["O", 0.8946, 0.2158, 0.353], ["O", 0.3719, 0.439, 0.1055], ["O", 0.3196, 0.1154, 0.7619], ["Zr", 0.177, 0.3358, 0.4603], ["O", 0.6006, 0.3358, 0.1769], ["O", 0.0055, 0.608, 0.521], ["O", 0.7722, 0.4019, 0.8642], ["O", 0.5205, 0.481, 0.5906], ["O", 0.3255, 0.9937, 0.3605], ["O", 0.1506, 0.175, 0.3531]]}, "run_times": ["r²SCAN and HSE06 on the channel's crystal in our DFT code (8 atoms): 91 s on 16 vCPUs (AMD EPYC).", "melt, quench and vibrations of the glass with PET-MAD, 6 runs (105 atoms): 776 to 2,480 s each on 4 vCPUs (AMD EPYC, Intel Xeon).", "r²SCAN relaxation of the glass in our DFT code, 6 runs (105 atoms): 126 to 591 s each on 16 vCPUs (AMD EPYC, Intel Xeon).", "levels of the glass in our DFT code, once with HSE06 and twice with dielectric-dependent PBE0, 6 runs (105 atoms): 230 to 538 s each on 16 vCPUs (AMD EPYC, Intel Xeon).", "melt and quench of the insulator on the channel with PET-MAD, 10 runs (235 atoms): 645 to 1,316 s each on 16 vCPUs (AMD EPYC, Intel Xeon).", "r²SCAN relaxation of the stack in our DFT code, 10 runs (235 atoms): 306 to 740 s each on 16 vCPUs (AMD EPYC, Intel Xeon)."]}